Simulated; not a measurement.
{"formula": "CuInSnS4", "space_group": "Imma", "property": "lattice thermal conductivity", "of": {"temperature_K": 300}, "method": {"name": "the phonons' Boltzmann equation with three-phonon, four-phonon and isotope scattering, and wave-like tunnelling between branches, on forces from r²SCAN", "program": "The DFT code, phono3py 4.13 and FourPhonon 1.3, with our own scripts for the force constants", "known_error": "In our test of r²SCAN near 300 K on 44 crystals that are bonded in three dimensions, it lay typically 13% above single crystals' measured values and 50% above polycrystals', and one in ten was off by a factor of 2."}, "notes": ["The crystal is taken as perfectly ordered, and any mixing of its elements on one kind of site, as in a solid solution, would usually lower the conductivity, and greatly if their masses differ widely.", "The conductivity is a mean over directions, for the perfect lattice as it is at 0 K, whether or not that survives to this temperature.", "The force constants were fitted to the forces in 100 randomly displaced supercells, with Born charges found by perturbation theory with r²SCAN.", "The strongest bonds set the cubic forces' share, which says little of a loosely held atom.", "The carriers' medians are weighted by the heat that each mode carries, and that of the free path needn't be the product of the other two. These medians follow whichever modes still carry the heat, so more scattering can raise them.", "Branches are counted from the lowest at each wavevector.", "The phonons' mesh has 490 wavevectors, and a listed mode's share of the heat is that of all its equivalent wavevectors together. The modes nearest Γ also stand for the longer waves that the mesh misses, so their shares, and those of the lowest frequencies, depend on the mesh.", "Tunnelling between branches is in the conductivity, and is left out of the shares of the heat and of the medians.", "An element's sites are numbered in the order in which the structure lists them.", "Wavevectors q are in the reciprocal axes of the conventional cell.", "The values leave out spin–orbit coupling.", "The remaining notes are on the crystal's structure and ground state.", "r²SCAN puts Cu's and Ag's filled d levels too high, so such a compound's gap is typically 0.6 to 1.1 eV too narrow, and can close."], "values": {"conductivity_W_per_m_K": 3.9, "conductivity_by_axis_W_per_m_K": {"a": 4.5, "b": 3.2, "c": 4.1}, "isotopically_pure_conductivity_W_per_m_K": 4.0, "conductivity_in_100_nm_grains_W_per_m_K": 2.2, "conductivity_by_axis_within_one_100_nm_grain_W_per_m_K": {"a": 2.5, "b": 2.0, "c": 2.1}, "frequency_below_which_heat_is_carried_in_100_nm_grains_cm-1": {"50%": 50, "90%": 141}, "percent_of_heat_by_the_lowest_three_branches_in_100_nm_grains": 68, "lattice_thermal_diffusivity_mm2_per_s": 2.1, "isochoric_heat_capacity_MJ_per_m3_K": 1.83, "heat_carriers": {"median_free_path_nm": 85, "median_speed_km_per_s": 2.6, "median_lifetime_ps": 24, "percent_of_heat_capacity_that_carries_half_the_heat": 0.42}, "frequency_below_which_heat_is_carried_cm-1": {"50%": 37, "90%": 106}, "percent_of_heat_by_frequency_cm-1": {"0 to 40": 56, "40 to 60": 24, "60 to 80": 7, "80 to 100": 2, "100 to 120": 4, "120 to 140": 2, "140 to 160": 1, "over 160": 5}, "percent_of_heat_by_branch": {"1": 27, "2": 37, "3": 18, "4": 1, "5": 1, "6": 3, "7 to 42": 13}, "modes_that_carry_the_most_heat": [{"branch": 2, "at": "q = (0, 0, 1/5)", "equivalent_wavevectors": 2, "frequency_cm-1": 20, "speed_km_per_s": 3.1, "lifetime_ps": 220, "percent_of_heat": 6.0}, {"branch": 3, "at": "q = (1/7, 0, 0)", "equivalent_wavevectors": 2, "frequency_cm-1": 34, "speed_km_per_s": 5.1, "lifetime_ps": 67, "percent_of_heat": 5.1}, {"branch": 2, "at": "q = (1/7, 0, 0)", "equivalent_wavevectors": 2, "frequency_cm-1": 20, "speed_km_per_s": 3.1, "lifetime_ps": 160, "percent_of_heat": 4.6}, {"branch": 2, "at": "q = (0, 1/7, 1/5)", "equivalent_wavevectors": 4, "frequency_cm-1": 24, "speed_km_per_s": 2.6, "lifetime_ps": 100, "percent_of_heat": 3.5}, {"branch": 3, "at": "q = (1/7, 0, 1/5)", "equivalent_wavevectors": 4, "frequency_cm-1": 48, "speed_km_per_s": 5.2, "lifetime_ps": 22, "percent_of_heat": 2.8}, {"branch": 3, "at": "q = (0, 0, 1/5)", "equivalent_wavevectors": 2, "frequency_cm-1": 30, "speed_km_per_s": 4.6, "lifetime_ps": 38, "percent_of_heat": 2.3}, {"branch": 1, "at": "q = (1/7, 1/7, 1/5)", "equivalent_wavevectors": 8, "frequency_cm-1": 25, "speed_km_per_s": 2.4, "lifetime_ps": 45, "percent_of_heat": 2.3}, {"branch": 2, "at": "q = (1/7, 1/7, 1/5)", "equivalent_wavevectors": 8, "frequency_cm-1": 34, "speed_km_per_s": 2.9, "lifetime_ps": 30, "percent_of_heat": 2.2}], "heat_capacity_weighted_anharmonic_linewidth_percent_of_frequency": 2.7, "cubic_forces_at_classical_thermal_displacements_percent_of_harmonic": 19, "four_phonon_percent_of_heat_carrying_phonons_scattering": 10, "tunnelling_percent_of_conductivity": 5}, "structure": {"cell": {"a": 7.462, "b": 7.426, "c": 10.51}, "sites": [["Cu", "4e", 0, 0.25, 0.6164], ["In", "4a", 0, 0, 0], ["Sn", "4c", 0.25, 0.25, 0.25], ["S", "8h", 0, 0.0054, 0.2512], ["S", "8i", 0.2446, 0.25, 0.0065]], "relaxed_in": "r²SCAN", "starting_structure": "a calculated one from the Materials Project"}, "ground_state": {"method": "r²SCAN", "program": "dft", "energy_above_hull_meV_per_atom": 0, "magnetic_order": "none"}, "notes_on_the_results": {"notes": ["The conductivity would be 13% higher without four-phonon scattering, and unchanged in the relaxation-time approximation.", "Our own correction for the longest sound waves, which phono3py's mesh samples poorly, gives 18% of the conductivity.", "The grains' walls are taken to scatter every phonon. The conductivity in grains includes 0.22 W/(m K) of tunnelling, which was calculated again with the walls' scattering added to the modes' widths. The values by axis within one grain include tunnelling.", "Tunnelling isn't calculated again for the mean values without four-phonon scattering and with one isotope of each element, but is held at 0.22 W/(m K).", "By the fitted force constants, the lowest optical mode at Γ is 57 cm⁻¹, with 69% of its kinetic energy on In, 19% on Sn and 13% on S; and the lowest mode of the waves that double the cell, at q = (1/2, 0, 1/2), is 47 cm⁻¹, moving the atoms mostly along b, with 63% of its kinetic energy on In, 20% on S (16% on S2) and 12% on Cu. A mode can be low because its atoms are heavy, so these shares needn't show which atom is held most loosely.", "A separate calculation of its harmonic spectrum, by frozen waves, found no imaginary mode at its own wavevectors."]}, "run_times": {"this_property": ["Drawing of randomly displaced supercells: 2 s on 4 vCPUs (AMD EPYC).", "r²SCAN single point, 104 runs: from 9 s (42 atoms, 9 k-points) to 38 s (70 atoms, 9 k-points) on 16 vCPUs, summing to 29 min.", "r²SCAN DFPT permittivity and Born charges with their ground state (14 atoms, 72 k-points, 9×9×9 k-mesh for the density and further k-points of its own for the field's response): 3.4 min on 16 vCPUs (AMD EPYC).", "phono3py and FourPhonon, phonon Boltzmann transport with three-phonon scattering and randomly sampled four-phonon processes, after a fit of force constants to given forces (14 atoms, 490 three-phonon q-points): 3.2 min on 16 vCPUs (Intel Xeon).", "Together these used 9.5 vCPU-hours."]}}